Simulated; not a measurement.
{"formula": "La2Co2SnSi", "space_group": "P4mm", "property": "magnetic ground state among collinear orders", "method": {"name": "r²SCAN", "program": "dft", "known_error": "On metals of V to Ni other than oxides and halides in our tests, it told rightly whether a magnet has a net moment or is an antiferromagnet in 82 of 96, made strong magnets' net moments 14% too large on average, and gave moments to 13 of 22 that have no magnetic order. Its competing phases and elements may have used any of our builds. Put on one zero, their energies agreed within 0.13 meV per atom in nine of ten, but about one magnetic run in fifty ended in another state."}, "notes": ["The moments are spins alone, and a site's is that within a sphere whose radius is about 0.4 of its atom's shortest bond.", "A label such as La1 counts that element's sites, in the structure's order.", "The values with spin–orbit coupling rest on a further run, with no atom moved and the spins started along c. All the others leave it out.", "Moments that are too large can reverse the polarisation's sign, as they do in iron.", "r²SCAN puts the magnetic metals Cr, Fe and Co too low in energy beside many of their compounds, so one that has been made can seem unstable, most of all where that element is among its competing phases.", "In our tests r²SCAN made most magnetic metals' net moments too large, a few by over half. A weak moment can be several times too large, and even a large one may not be real."], "caution": "Some of these results are doubtful; see the notes after them.", "structure": {"cell": {"a": 4.429, "c": 6.869}, "sites": [["La", "1a", 0, 0, 0], ["La", "1b", 0.5, 0.5, 0.3932], ["Co", "2c", 0.5, 0, 0.7202], ["Sn", "1a", 0, 0, 0.5084], ["Si", "1b", 0.5, 0.5, 0.8668]], "relaxed_in": "r²SCAN", "starting_structure": "a calculated one from the Open Quantum Materials Database"}, "values": {"magnetic_order": "ferromagnetic", "kind_of_order_is_decided_in_this_method": false, "net_moment_μB_per_formula_unit": 2.88, "magnetisation_T": 0.25, "site_moments_μB": {"La1": -0.05, "Co": 1.48}, "spin_polarisation_at_fermi_level_percent": -26, "with_spin_orbit": {"sizes_of_spin_moments_μB": {"Co": 1.46}, "net_spin_moment_μB_per_formula_unit": 2.82}, "without_it_on_the_same_k_points": {"sizes_of_spin_moments_μB": {"Co": 1.46}, "net_spin_moment_μB_per_formula_unit": 2.82}, "list_of_orders": [{"order": "parallel spins", "energy_meV_per_magnetic_atom": 0}, {"order": "spins opposed in none of the Co–Co pairs at 3.13 Å, none at 4.43 Å and all at 6.87 Å", "energy_meV_per_magnetic_atom": 2.1}, {"order": "spins opposed in half of the Co–Co pairs at 3.13 Å, all at 4.43 Å and all at 6.87 Å", "energy_meV_per_magnetic_atom": 14.3}, {"order": "spins opposed in half of the Co–Co pairs at 3.13 Å, all at 4.43 Å and half at 6.87 Å", "energy_meV_per_magnetic_atom": 15.7}, {"order": "spins opposed in all of the Co–Co pairs at 3.13 Å, none at 4.43 Å and all at 6.87 Å", "energy_meV_per_magnetic_atom": 97}]}, "ground_state": {"method": "r²SCAN", "program": "dft", "energy_above_hull_meV_per_atom": 133}, "notes_on_the_results": {"notes": ["By their coarse meshes of k-points, the list's energies can be several meV off.", "The polarisation is averaged over about 0.1 eV, and is negative since it favours the minority spin.", "The magnetic order is undecided, since the lowest states are too close to rank with confidence. The values are for one of them.", "This is the lowest state found from ten collinear starts. The list's distances and energies, per Co, are from rougher runs with fewer k-points, on the structure relaxed from parallel spins. The list leaves out further states, from +16.8 up."]}}